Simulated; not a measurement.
{"fragment": "Co(acac)3", "formula": "CoC15H21O6", "covered_by": "Co*, 9 in the cell, or 6.1 a nm²", "abbreviations": {"acac": "acetylacetonate, C5H7O2"}, "face": "CoSi₂(111)", "about": "Part of a network of reactions for the thermal atomic layer deposition of CoSi2 on itself. The slab was cut from the crystal at rev-vdW-DF2's lattice (a = 5.349 Å), and is 10.7 Å thick, with its lowest 50% of atoms held and Si outermost. In rev-vdW-DF2 it had the lowest surface energy of 18 endings of 9 low-index faces that aren't polar, each in its smallest cell, at chemical potentials midway between those of the film's equilibria with its two neighbouring solids. In rev-vdW-DF2's tests of this slab with Cl, CO and an adatom, a finer k-mesh than the energies' moved an energy of adsorption by up to 0.02 eV (1.6%), a wider cell (where the site was the same) by 0.01 eV (1.2%), and more held layers by 0.09 eV (7.5%), where the percentages are of those energies' mean size.", "method": "Plane-wave PAW DFT in our DFT code. rev-vdW-DF2 made the structures and vibrations, from starts that learned potentials proposed, and r²SCAN+rVV10, optB88-vdW and RPBE are single points on those structures. optB88-vdW is close kin to rev-vdW-DF2, so their agreement shows little. RPBE has no dispersion, so it binds large fragments too weakly, to the slab and to each other. A star marks what is adsorbed. Energies are electronic, with no zero-point energy unless they say so. PET-MAD ran with D3 dispersion. The slab is Co48Si96, with its lowest 72 atoms held, in a cell of 1.49 nm² by 32.5 Å, with a dipole correction. Its k-mesh is 2×2 shifted for structures and 3×3 shifted for energies, which are extrapolated from a Gaussian smearing of 0.2 eV. Each energy had a search for lower electronic states. rev-vdW-DF2's also tested for a magnet, and the other methods have spin only where it found one. But r²SCAN+rVV10, which favours magnets, was tried with spin on this layer in any case. In a bond or a structure the slab's atoms are marked (s) and the layer's (l), and z is from the slab's highest atom under the layer alone. Atoms count as bonded within 1.22 times the sum of their covalent radii plus 0.1 Å, and hollows of different stacking aren't told apart. Wavenumbers are with the slab held still, so by the reduced mass the stretch of a bond to one of its atoms is too low, by up to about half where that atom is much the lighter. The layer is held still too, so the stretch of a heavy atom's bond to one of its light atoms can be several times too low. The layer serves as the surface. Its atoms stay near their places in the lowest arrangement found in which all touch the slab, and none of the slab's moves by over about 1.8 Å. Each energy is taken against that layer alone. Whatever the equation names is added to the whole layer. Whether such a layer would form, or last at a process's temperature, isn't tested here.", "the_layer_alone_in_rev-vdW-DF2": {"copies_by_their_bonds": {"Co to 3 Co and 4 Si": 9}}, "known_errors": ["Against 9 binding energies of H, O and small molecules on Ru, Rh and Ir, derived from measurements, the mean absolute error was 0.33 eV (29% of the mean size) in rev-vdW-DF2, 0.49 (43%) in r²SCAN+rVV10, 0.33 (29%) in optB88-vdW and 0.29 (25%) in RPBE. In rev-vdW-DF2, all of them were too strong. RPBE's error is mostly that of NH₃ and two alkanes, which it binds too weakly or not at all. In rev-vdW-DF2, 7 differences between them of over 0.2 eV (0.61 on average) were 25% off, and 100% had the right sign. So rev-vdW-DF2 missed our pass mark (0.2 eV and 25%, with differences under 50% off and 85% right in sign). Trends between faces are barely tested. No measured case had a halogen, a precursor or a large ligand, or was on Mo or a compound.", "In all 26 whole reactions that were checked against tabulated enthalpies (of metal halides, carbonyls and RuO₄), all four methods put the way from the gaseous precursor to the film too far uphill, by a mean 1.6 to 1.9 eV a molecule (47% to 57% of the mean size). Their spread doesn't show this error, and how it's shared among the steps is unknown.", "That check is of clean faces. Among spectators only two values were checked, water's binding among O on Ru and CO's barrier to burning among O on Rh (with 0.44 of a layer, against the measured 0.5), and the mean absolute error was 0.18 eV (20% of the mean size) in rev-vdW-DF2, 0.33 (37%) in r²SCAN+rVV10, 0.18 (21%) in optB88-vdW and 0.27 (30%) in RPBE. These are too few for a pass.", "A lower arrangement may exist. A fragment that is no step's reactant has seldom had such a start.", "Of 161 random states and tops on covered faces, a search twice as long from another seed found one lower by over 0.1 eV for 29 (18%), by 1.12 eV at most, and only a higher one for 25. It found one for 1 of the 2 that had none.", "In 14 random cases with no spin in the narrower cells, VASP's r²SCAN+rVV10 gave the saddles' heights over their two ends within 0.008 eV of this program's on average (1.0% of their mean size), and 0.04 eV at worst."], "search": "The learned potential PET-MAD relaxed 112 starts, and then 96 changes to the lowest. The starts brought the free molecule down onto the layer, so a lower form may lie behind a barrier. Another learned potential relaxed the lowest again, with more starts. DFT relaxed 4 of the proposed structures.", "reaction": "Co(acac)3(g) → Co(acac)3*", "its_energy_eV": {"covered": {"rev-vdW-DF2": -2.3, "r²SCAN+rVV10": -2.55, "optB88-vdW": -2.38, "RPBE": 0.98, "range": "3.53 eV, 172% of their mean size (0.25 eV without RPBE)", "signs": "differ, but only by RPBE's"}, "clean": {"rev-vdW-DF2": -0.93, "r²SCAN+rVV10": -1.28, "optB88-vdW": -1.08, "RPBE": 1.53}}, "rise_from_the_clean_face_eV": {"rev-vdW-DF2": -1.37, "r²SCAN+rVV10": -1.28, "optB88-vdW": -1.31, "RPBE": -0.56, "range": "0.81 eV, 72% of their mean size (0.09 eV without RPBE)", "signs": "agree"}, "in_rev-vdW-DF2": {"bonded": "C to 1 Co (×4); O to 1 Si; O to 1 Co", "bonded_on_the_clean_face": "C to 1 Si; C to 1 Co; O to 1 Si", "bonds_to_the_slab_Å": {"C22–Co(l)": [2.09], "C24–Co(l)": [2.01], "O29–Si(s)": [1.84], "C34–Co(l)": [2.13], "O35–Co(l)": [2.0], "C36–Co(l)": [2.06]}, "own_bonds_Å": {"C2–C6": 1.51, "Co1–O7": 1.89, "C6–O7": 1.28, "C6–C8": 1.4, "C8–C10": 1.4, "C10–C11": 1.51, "Co1–O15": 1.89, "C10–O15": 1.28, "C16–C20": 1.5, "Co1–O21": 1.92, "C20–O21": 1.28, "C20–C22": 1.43, "C22–C24": 1.44, "C24–C25": 1.51, "Co1–O29": 1.95, "C24–O29": 1.44, "C30–C34": 1.52, "Co1–O35": 1.91, "C34–O35": 1.38, "C34–C36": 1.44, "C36–C38": 1.43, "C38–C39": 1.5, "Co1–O43": 1.9, "C38–O43": 1.27}, "bader_charge_e": -1.1, "bader_charges_e": {"Co1": 1.41, "C2": 0.02, "C6": 0.76, "O7": -1.07, "C8": -0.06, "C10": 0.76, "C11": 0.02, "O15": -1.07, "C16": 0.01, "C20": 0.78, "O21": -1.06, "C22": -0.13, "C24": 0.33, "C25": 0.02, "O29": -1.19, "C30": -0.01, "C34": 0.43, "O35": -1.04, "C36": -0.14, "C38": 0.78, "C39": 0.01, "O43": -1.06}, "work_function_eV": {"the_layer_alone": 4.77, "with_it": 3.37}, "structure_Å": "Co1 0.00 0.00 3.23; C2 1.69 -1.86 6.57; H3 1.54 -2.90 6.24; H4 2.74 -1.60 6.37; H5 1.50 -1.79 7.65; C6 0.79 -0.95 5.77; O7 1.00 -0.96 4.51; C8 -0.18 -0.17 6.43; H9 -0.26 -0.25 7.51; C10 -1.04 0.72 5.76; C11 -2.03 1.54 6.54; H12 -1.81 2.61 6.39; H13 -3.04 1.36 6.16; H14 -2.00 1.31 7.61; O15 -1.07 0.91 4.50; C16 -3.36 -2.49 3.09; H17 -3.16 -3.20 2.24; H18 -4.44 -2.26 3.08; H19 -3.07 -3.03 4.00; C20 -2.51 -1.27 2.90; O21 -1.27 -1.43 3.15; C22 -3.11 -0.05 2.45; H23 -4.16 0.09 2.75; C24 -2.38 1.11 2.03; C25 -2.74 2.47 2.57; H26 -3.82 2.56 2.74; H27 -2.19 2.64 3.51; H28 -2.39 3.28 1.88; O29 -0.97 0.93 1.82; C30 3.00 -2.29 2.42; H31 4.10 -2.28 2.30; H32 2.52 -3.14 1.86; H33 2.75 -2.51 3.47; C34 2.39 -0.96 2.03; O35 1.01 -0.99 1.95; C36 3.07 0.23 2.46; H37 4.13 0.13 2.72; C38 2.43 1.41 2.95; C39 3.22 2.66 3.16; H40 2.91 3.41 2.39; H41 4.30 2.49 3.05; H42 2.99 3.11 4.14; O43 1.20 1.47 3.27; Co(l) -3.23 0.29 0.39; Si(s) -0.97 0.41 0.06; Co(l) 3.23 0.15 0.40; Co(l) 0.10 -1.61 0.29"}, "doubts": ["Some of these results are doubtful; see the notes after them."], "notes_on_the_results": {"doubts": ["Co(acac)3* has a moment in r²SCAN+rVV10 that differs from rev-vdW-DF2's by over 2 μB, so that energy may include the slab's own magnetism.", "The layer alone has a moment in r²SCAN+rVV10 that differs from rev-vdW-DF2's by over 2 μB, so that energy may include the slab's own magnetism."]}, "run_times": ["a search for a fragment's layers with the learned potential PET-MAD (179 atoms): 6,278 s on 16 vCPUs (AMD EPYC).", "anneals by molecular dynamics, and relaxations with a learned potential, and not DFT (153 atoms): 101 s on one shared H100.", "relaxations with a learned potential, and not DFT, 2 runs (153 to 196 atoms): 1 to 63 s each on one shared H100.", "rev-vdW-DF2 relaxation of a slab in our DFT code, 8 runs (153 to 196 atoms): 255 to 1,942 s each on 16 vCPUs (AMD EPYC, Intel Xeon).", "rev-vdW-DF2 single point on a slab in our DFT code, with a search for lower electronic states, 3 runs (153 atoms): 93 to 1,539 s each on 16 vCPUs (AMD EPYC, Intel Xeon).", "a search for a fragment's poses with the learned potential PET-MAD (196 atoms): 4,120 s on 16 vCPUs (AMD EPYC).", "r²SCAN+rVV10 single point on a slab in our DFT code, with a search for lower electronic states, 2 runs (153 to 196 atoms): 317 to 1,304 s each on 16 vCPUs (AMD EPYC, Intel Xeon).", "optB88-vdW single point on a slab in our DFT code, with a search for lower electronic states, 2 runs (153 to 196 atoms): 103 to 235 s each on 16 vCPUs (AMD EPYC, Intel Xeon).", "RPBE single point on a slab in our DFT code, with a search for lower electronic states, 2 runs (153 to 196 atoms): 129 to 300 s each on 16 vCPUs (Intel Xeon).", "r²SCAN+rVV10 single point on a slab in our DFT code, with a search for lower electronic states, 2 runs (153 to 196 atoms): 1,817 to 2,356 s each on 32 vCPUs (AMD EPYC, Intel Xeon).", "a run of our DFT code that needed more memory (196 atoms): 618 s on 16 vCPUs (Intel Xeon).", "rev-vdW-DF2 single point on a slab in our DFT code, with a search for lower electronic states (196 atoms): 1,129 s on 32 vCPUs (Intel Xeon).", "rev-vdW-DF2 force constants of an adsorbate by finite differences in our DFT code, 8 runs (196 atoms): 1,031 to 2,860 s each on 16 vCPUs (AMD EPYC, Intel Xeon)."]}